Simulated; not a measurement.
{"formula": "ScZr2Ti3N6", "space_group": "C2/m", "property": "relaxed structure and formation energy", "method": {"name": "r²SCAN", "program": "dft", "known_error": "On compounds other than oxides and halides in our tests, it missed measured formation enthalpies by 0.06 eV per atom and volumes by 1.6% on average. Its competing phases and elements may have used any of our builds. Put on one zero, their energies agreed within 0.13 meV per atom in nine of ten, but about one magnetic run in fifty ended in another state."}, "notes": ["A learned potential took the relaxation's first steps, and DFT finished it. No distortion of lower symmetry was looked for, except any that an order of spins or orbitals brings, so the crystal may be unstable against one.", "The hull is built from a list of measured and predicted phases of these elements, in the same method. Most of those were relaxed by a learned potential and then loosely by DFT, which in a few left the potential's cell as it was.", "In our tests the cohesive energies of 22 transition metals missed by 0.4 eV per atom on average, and a compound carries its elements' errors in proportion.", "The states at the Fermi level are averaged over about 0.1 eV.", "A label such as Ti1 counts that element's sites, in the structure's order.", "Our list of phases has no other structure of this formula, so none was compared."], "values": {"formation_energy_eV_per_atom": -1.951, "energy_above_hull_meV_per_atom": 48, "cohesive_energy_eV_per_atom": 6.8, "band_gap_eV": 0.0, "states_at_fermi_level_per_eV_per_atom": 0.36, "unenhanced_sommerfeld_coefficient_mJ_per_K2_per_mol_of_atoms": 0.85, "density_g_per_cm3": 5.92, "volume_Å3_per_atom": 10.63, "magnetic_order": "none", "dimensions_of_bonding": 3, "is_polar": false, "nearest_neighbours_Å": {"Ti–N": 2.13, "Sc–N": 2.23, "Zr–N": 2.23}, "neighbours": {"Sc": "6 N at 2.23 Å, 6 Ti (4 at 3.09 and 2 at 3.11 Å), 4 Zr at 3.10 Å and 2 Sc at 3.11 Å [ScN₆ octahedron]", "Zr": "6 N (1 at 2.23, 4 at 2.25 and 1 at 2.26 Å), 2 Sc at 3.10 Å, 6 Ti (2 at 3.10, 2 at 3.11 and 2 at 3.13 Å) and 4 Zr (2 at 3.11 and 2 at 3.14 Å) [ZrN₆ octahedron]", "Ti1 and Ti2": "6 N at 2.13 to 2.20 Å, 6 Ti at 3.09 to 3.16 Å, 4 Zr at 3.10 to 3.13 Å and 2 Sc at 3.09 to 3.11 Å [TiN₆ octahedron]", "N1": "3 Ti at 2.15 Å and 3 Zr (2 at 2.25 and 1 at 2.26 Å)", "N2": "3 Ti (2 at 2.15 and 1 at 2.20 Å), 1 Sc at 2.23 Å and 2 Zr at 2.25 Å", "N3": "3 Ti (1 at 2.13 and 2 at 2.17 Å), 1 Zr at 2.23 Å and 2 Sc at 2.23 Å"}, "lowest_mixture_of_other_formulas": [{"formula": "TiN", "space_group": "Fm-3m", "share_of_atoms": 0.5, "formation_energy_eV_per_atom": -1.943, "structure_is_from": "the Materials Project"}, {"formula": "ScZrN2", "space_group": "P4/mmm", "share_of_atoms": 0.333, "formation_energy_eV_per_atom": -2.106, "structure_is_from": "OQMD"}, {"formula": "ZrN", "space_group": "P6_3/mmc", "share_of_atoms": 0.167, "formation_energy_eV_per_atom": -1.953, "structure_is_from": "our own calculations"}], "energy_above_that_mixture_meV_per_atom": 48}, "structure": {"cell": {"a": 13.539, "b": 3.112, "c": 6.218, "beta": 103.12}, "sites": [["Sc", "2a", 0, 0, 0], ["Zr", "4i", 0.3345, 0, 0.6682], ["Ti", "2c", 0, 0, 0.5], ["Ti", "4i", 0.3355, 0, 0.1686], ["N", "4i", 0.1628, 0, 0.5925], ["N", "4i", 0.1688, 0, 0.0731], ["N", "4i", 0.4968, 0, 0.2553]], "relaxed_in": "r²SCAN", "before_relaxation": {"source": "a calculated one from the Alexandria database", "space_group": "C2/m", "cell": {"a": 13.615, "b": 3.123, "c": 6.261, "beta": 103.09}, "sites": [["Sc", "2a", 0, 0, 0], ["Zr", "4i", 0.3342, 0, 0.6683], ["Ti", "2c", 0, 0, 0.5], ["Ti", "4i", 0.3353, 0, 0.1679], ["N", "4i", 0.1619, 0, 0.5934], ["N", "4i", 0.1688, 0, 0.0715], ["N", "4i", 0.4964, 0, 0.2552]]}}, "notes_on_the_results": {"notes": ["Through its 6 N, Sc shares edges with 2 Sc, 4 Zr and 6 Ti, and corners with 6 Ti. Through its 6 N, Zr shares edges with 2 Sc, 4 Zr and 6 Ti, and corners with 6 Ti. Through its 6 N, Ti1 shares edges with 2 Sc, 4 Zr and 6 Ti, and corners with 4 Sc and 2 Zr. Through its 6 N, Ti2 shares edges with 2 Sc, 4 Zr and 6 Ti, and corners with 1 Sc and 5 Zr.", "The formation energy is relative to hcp Sc (ferromagnetic in r²SCAN, unlike the real metal; the moments lower that metal by about 40 meV per Sc atom), ω-Zr (lower in r²SCAN than its usual form), ω-Ti (lower in r²SCAN than its usual form) and N₂ molecules.", "The ZrN in the mixture lies 16 meV per atom below a measured form, which is in space group Fm-3m (COD 1538058).", "No lower state came from starting with parallel or opposed spins. The first, coarse run had moments, which died in the relaxation."]}, "run_times": {"relaxation_and_ground_state": ["The learned potential PET-MAD, first guess at the structure, which DFT may not use (12 atoms): 13 s on 4 vCPUs (AMD EPYC).", "r²SCAN single point, 4 runs (12 atoms): from 10 s (288 k-points, light settings) to 14 s (80 k-points, spin-polarised) on 4 vCPUs (AMD EPYC), summing to 48 s.", "r²SCAN single point, 10 runs: from 9 s (12 atoms, 288 k-points, spin-polarised, light settings) to 21 s (24 atoms, 144 k-points, spin-polarised, light settings) on 16 vCPUs (AMD EPYC), summing to 2.1 min.", "r²SCAN relaxation, 3 runs (12 atoms): from 14 s (756 k-points, 4 steps) to 18 s (288 k-points, spin-polarised, 5 steps) on 16 vCPUs (AMD EPYC), summing to 48 s.", "r²SCAN single point with band energies (12 atoms, 405 k-points, bands at 477 k-points): 13 s on 16 vCPUs (AMD EPYC).", "Together these used 54 vCPU-minutes."]}}